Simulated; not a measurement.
{"formula": "Sr4Cu3Si", "space_group": "Pmm2", "property": "magnetic moments under pressure", "method": {"name": "r²SCAN, from cells of slightly less and more volume with the shape and atoms relaxed, at 0 K", "program": "dft", "known_error": "In our tests of r²SCAN on three strongly magnetic metals, the net moment's fall with pressure was within 12% of the measured one in two of them, but three times too small in YFe₂, and in 29 crystals whose d ln m/d ln V was 1 or more, another meta-GGA found no magnetic order in half, and typically differed by a factor of two in the rest."}, "caution": "The crystal's structure or ground state is in some doubt; see the notes after the results.", "structure": {"cell": {"a": 4.378, "b": 4.672, "c": 11.058}, "sites": [["Sr", "1a", 0, 0, 0], ["Sr", "1b", 0, 0.5, 0.4991], ["Sr", "1c", 0.5, 0, 0.7159], ["Sr", "1d", 0.5, 0.5, 0.2134], ["Cu", "1a", 0, 0, 0.3077], ["Cu", "1b", 0, 0.5, 0.8207], ["Cu", "1c", 0.5, 0, 0.4067], ["Si", "1d", 0.5, 0.5, 0.9069]], "relaxed_in": "r²SCAN", "starting_structure": "a calculated one from the Alexandria database"}, "values": {"log_moment_slope_with_log_volume": 2.4, "hydrostatic_bulk_modulus_GPa": 30.7}, "ground_state": {"method": "r²SCAN", "program": "dft", "energy_above_hull_meV_per_atom": 57, "magnetic_order": "ferromagnetic", "kind_of_order_is_decided_in_this_method": false}, "notes_on_the_results": {"notes": ["With 2% less and more volume (steps of 0.02 in ln V), and the shape and atoms relaxed, in the same magnetic order, the pressure changes by +0.65 and −0.57 GPa, which is a bulk modulus of 30.7 GPa. Each 1% of volume changes a by 0.19%, b by 0.19% and c by 0.62%.", "The integral of the spin density's size, which is 0.06 μB per atom, changes by −4.29% when squeezed and by +5.32% when stretched, so d ln m/d ln V is 2.40. The net moment changes by −0.013 and +0.016 μB per formula unit.", "The remaining notes are on the crystal's structure and ground state.", "The magnetic order is undecided, since no order with opposed spins was tried. DFT often gives a metal weak moments that the real one lacks, so this one's may not be real."]}, "run_times": {"this_property": ["r²SCAN relaxation in a fixed cell, 8 runs (8 atoms, 384 k-points, spin-polarised): from 49 s (2 steps) to 80 s (4 steps) on 16 vCPUs (AMD EPYC), summing to 8.8 min."]}}